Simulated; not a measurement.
{"formula": "AlAs", "space_group": "F-43m", "property": "relaxed structure and ground state", "method": {"name": "PBE", "program": "VASP 6.6.1", "in_general": "The crystal is relaxed with density functional theory in VASP, a plane-wave PAW code, using PBE, a GGA functional, with spin. DFT starts from a learned potential's guess (PET-MAD or PET-OMat) where that lies near the starting structure, and from the starting structure too where the guess goes far. A few collinear magnetic orders are tried wherever a moment survives, and the relaxation keeps the starting symmetry unless such an order lowers it. All this is at 0 K, for perfectly ordered crystals, without zero-point energy, spin–orbit coupling, a Hubbard U or long-range dispersion forces. VASP gives the energies, forces and stresses, and our own optimiser moves the atoms and the cell, with the stress corrected for the finite cutoff."}, "values": {"volume_Å3_per_atom": 23.47, "density_g_per_cm3": 3.61, "formation_energy_eV_per_atom": -0.495, "band_gap_eV": 1.5, "least_direct_gap_eV": 1.78, "magnetic_order": "none"}, "structure": {"cell": {"a": 5.726}, "sites": [["Al", "4a", 0, 0, 0], ["As", "4c", 0.25, 0.25, 0.25]], "relaxed_in": "PBE", "starting_structure": "a measured one from the Crystallography Open Database", "before_relaxation": {"space_group": "F-43m", "cell": {"a": 5.661}, "sites": [["Al", "4a", 0, 0, 0], ["As", "4c", 0.25, 0.25, 0.25]]}}, "measured": ["Measured at an unlisted temperature: a = 5.661 Å (Leszczynski et al., Crystal Research and Technology 27, 97, 1992; COD 1540257). The relaxed volume is 3.5% larger."], "notes_on_the_results": {"notes": ["Relaxed AlAs: space group F-43m, 2 atoms in the primitive cell, 23.47 Å³ per atom, 3.61 g/cm³", "Neighbours: Al has 4 As at 2.48 Å [AlAs₄ tetrahedron]. As has 4 Al at 2.48 Å.", "Formation energy: −0.495 eV per atom, from fcc Al (space group Fm-3m) and grey As (space group R-3m).", "Magnetism: no moments survive from a start with parallel spins.", "Band gap (PBE): 1.50 eV, indirect, from Γ to X. The least direct gap is 1.78 eV, at Γ."]}, "run_times": {"this_calculation": ["VASP, PBE single point, 2 runs (2 atoms): 6 s (5×5×5 k-mesh, spin-polarised, light settings) and 8 s (432 k-points) on 16 vCPUs (AMD EPYC).", "The learned potential PET-OMat, finite-difference Hessian to precondition DFT's relaxation (2 atoms): 10 s on 4 vCPUs (AMD EPYC).", "VASP, PBE relaxation (2 atoms, 5×5×5 k-mesh, 2 steps): 7 s on 16 vCPUs (AMD EPYC).", "VASP, PBE single point with band energies (2 atoms, 6×6×6 k-mesh, bands at 85 k-points): 16 s on 16 vCPUs (AMD EPYC).", "Together these used 11 vCPU-minutes."]}}